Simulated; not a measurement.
{"material": "amorphous SiO₂/largely crystalline HfO₂ with an oxide layer of 50% Ba and 50% Tl", "family": "dipole layers between amorphous silica and largely crystalline hafnia", "design": {"dopant": "Tl", "codopant": "Ba", "share": 50}, "added_cations_1e14_per_cm2": {"Ba": 3.63, "Tl": 3.63}, "method": "Learned potentials made this structure. NEP89 quenched the two films, and PET-MAD relaxed them, and then, with every mass set to 25 u, melted the middle of the stack at 5000 K, held it at 3200 K for 4.5 ps, cooled it to 1400 K in 9 ps and then to 100 K, and relaxed it. r²SCAN at 500 eV (PAW, Γ point, dipole correction) then relaxed it for up to 12 steps, towards 0.12 eV/Å. Atoms tagged 0 stayed where the potentials put them, and those tagged 2 moved as one body. The undoped stacks' and crystalline oxides' values were calculated beforehand in the DFT code, with the same PAW files. A threshold shift is the vacuum step of a blank, which is the same stack with a layer of HfO₂, less this stack's.", "check_against_measurements": "This method missed its check: for six elements, differences between mean shifts were 0.32 V off, where 0.25 was allowed and predicting no change gives 0.44. That supports a large change's direction, and not its size. The other quantities are unchecked. No measured shift was compared for Ba. No measured shift was compared for Tl.", "limits": "There is no silicon channel, gate metal or fixed charge, and the layer was put at the interface by hand. The potentials have no explicit long-range electrostatics. PET-MAD's energies favour large dipoles more than r²SCAN's do, so it probably exaggerates differences between layers. The slab's free faces can set its gap. The melt's height is fixed by an assumed volume for each oxide, which the added thickness mostly repeats.", "note": "This is one small glass. Its step scatters from glass to glass by 0.6 to 1.2 V, depending on the layer, so only the mean of many is a prediction. A state's shares are as the DFT code divides it among the atoms, and another division would give other shares.", "zero_of_the_shifts": "The blank only adds HfO₂ to HfO₂, which should shift nothing, yet its vacuum step lies 0.26 ± 0.05 V from that of the stack with no layer, for an unknown cause. So the zero of these shifts is unsure by about that much, and those from the blank were mostly more negative than the measured ones.", "threshold_shift_of_all_cells_V": {"mean": -1.198, "standard_error": 0.087, "cells": 123, "mean_from_the_stack_with_no_layer": -0.944}, "r2SCAN": {"vacuum_step_hafnia_less_silica_eV": -0.126, "slab_gap_eV": 3.575, "highest_filled_state_shares": {"O": 0.61, "Si": 0.02, "Hf": 0.03, "Ba": 0.01, "Tl": 0.33}, "lowest_empty_state_shares": {"O": 0.65, "Si": 0.33, "Hf": 0.0, "Ba": 0.01, "Tl": 0.02}, "threshold_shift_V": -1.482, "largest_force_left_eV_per_angstrom": 0.114, "dopants": {"Ba": {"effective_coordination_number": 5.48, "oxygen_bond_angstrom": 2.702, "share_of_its_oxygens_on_Si": 0.71, "share_of_its_oxygens_on_Hf": 0.41}, "Tl": {"effective_coordination_number": 2.75, "oxygen_bond_angstrom": 2.507, "share_of_its_oxygens_on_Si": 0.55, "share_of_its_oxygens_on_Hf": 0.55}}, "Si_O_Si_bridges": 42, "oxygens_on_one_Si": 11, "O_O_bonds": 0}, "structure_from_the_learned_potentials": {"cell_angstrom": [10.5, 10.5, 29.0], "elements": "O O O Si O Si O Si O O O Si Si O Si O Si O O Si O O O Si Si O O O Si Si O Si O Si O Si O Si O Si O O Si O Si O O O O Si O O O O O O O O O O Si O Si O Si O O O O O Si O Hf Hf O Hf O O O O O O Hf O Hf Hf O Hf O Hf O O O O O Hf Hf Hf O O Hf O Hf O O O O Hf Hf O O O Hf O O O Hf O O Hf O O O Hf O O O O O O Hf O Hf O O O Hf O O Hf O O Hf O Ba O O Ba Tl O Tl O Tl Ba O Tl O Ba", "tags": "11101001101000111110100100000011100101010110010010110101001111001000111022211212212212111122111211121212112121212212112221222121211121221212122111111111111111", "positions_angstrom": [[2.68, 5.729, 9.77], [7.132, 7.79, 15.029], [4.738, 0.246, 9.677], [3.048, 6.274, 8.31], [5.855, 5.779, 9.731], [3.704, 4.766, 5.845], [3.866, 1.414, 7.355], [3.473, 1.58, 12.723], [0.054, 1.387, 16.346], [5.513, 8.206, 5.23], [7.974, 6.908, 10.798], [8.765, 9.824, 6.163], [5.03, 0.634, 8.172], [2.208, 0.648, 5.406], [3.516, 10.218, 10.592], [2.918, 1.051, 11.275], [5.61, 7.155, 8.858], [9.306, 0.7, 12.177], [8.995, 1.643, 9.613], [8.962, 6.721, 6.354], [6.696, 8.446, 12.466], [8.94, 5.704, 7.634], [10.147, 10.12, 5.318], [3.466, 9.163, 13.349], [7.987, 1.631, 8.149], [7.657, 6.452, 5.383], [0.04, 3.918, 8.791], [5.44, 9.821, 7.281], [5.764, 9.775, 5.674], [8.961, 4.293, 8.43], [3.376, 0.286, 13.723], [9.205, 0.146, 10.743], [1.094, 1.492, 8.98], [3.611, 1.467, 5.755], [2.461, 5.691, 5.242], [7.193, 8.35, 10.97], [8.666, 0.412, 7.353], [0.928, 3.395, 12.744], [1.766, 6.825, 7.489], [1.118, 10.346, 8.942], [6.324, 6.992, 7.428], [8.156, 4.444, 9.807], [6.36, 8.812, 14.058], [6.371, 1.542, 8.222], [6.106, 6.777, 5.822], [10.471, 2.874, 13.939], [8.414, 3.063, 7.5], [5.112, 5.533, 5.419], [2.41, 9.645, 9.574], [1.471, 6.856, 5.88], [10.394, 9.92, 9.901], [3.906, 9.161, 11.731], [4.819, 0.511, 5.078], [4.732, 8.541, 14.164], [8.879, 8.308, 6.759], [6.71, 4.764, 12.017], [3.632, 4.993, 7.465], [3.628, 3.132, 5.432], [6.06, 8.338, 9.821], [0.388, 2.844, 11.247], [10.072, 2.773, 15.575], [7.968, 9.677, 10.464], [1.202, 9.896, 5.825], [1.726, 8.403, 5.345], [7.192, 5.452, 10.693], [1.096, 9.805, 7.429], [4.09, 7.516, 8.508], [7.354, 10.024, 5.346], [1.223, 4.951, 12.574], [4.848, 2.352, 12.648], [0.131, 2.554, 9.712], [10.402, 6.494, 5.612], [4.096, 9.525, 23.488], [9.353, 9.52, 23.5], [5.243, 0.772, 23.922], [2.974, 9.544, 19.768], [1.817, 2.493, 18.209], [0.316, 2.52, 22.103], [10.106, 7.516, 16.583], [5.568, 6.024, 22.103], [5.239, 4.274, 23.917], [4.22, 7.83, 20.141], [4.092, 6.021, 23.487], [8.099, 2.52, 21.917], [5.605, 0.704, 18.675], [1.434, 0.772, 22.385], [7.189, 4.233, 20.206], [0.373, 7.92, 18.283], [9.412, 7.76, 19.73], [8.127, 6.114, 19.806], [0.319, 9.521, 22.105], [8.094, 6.023, 21.916], [1.662, 0.806, 20.204], [9.831, 2.733, 18.742], [4.203, 4.353, 19.692], [1.428, 7.77, 22.381], [5.713, 4.102, 18.268], [3.095, 2.554, 19.761], [6.912, 9.542, 18.259], [2.802, 0.776, 23.86], [0.358, 0.88, 18.512], [10.496, 7.766, 23.915], [3.008, 6.125, 19.697], [5.238, 7.772, 23.918], [1.63, 9.599, 18.224], [6.908, 0.728, 20.273], [8.057, 0.772, 23.878], [5.545, 7.861, 18.653], [4.093, 2.521, 23.49], [4.2, 0.775, 20.11], [2.842, 6.018, 21.898], [9.638, 9.741, 18.121], [1.43, 4.27, 22.382], [2.847, 9.532, 21.9], [5.597, 4.447, 16.415], [5.574, 9.524, 22.108], [8.22, 2.392, 19.829], [4.219, 6.466, 18.026], [2.799, 4.273, 23.856], [9.35, 2.517, 23.499], [0.314, 6.019, 22.099], [6.911, 7.836, 20.268], [8.053, 7.772, 23.873], [6.684, 4.272, 22.399], [10.496, 4.268, 23.917], [6.938, 2.375, 18.291], [2.846, 2.519, 21.899], [9.435, 0.715, 20.068], [2.8, 7.774, 23.85], [0.349, 4.044, 16.289], [8.335, 9.519, 19.728], [1.672, 4.276, 20.185], [9.348, 6.018, 23.498], [6.793, 10.33, 14.342], [8.052, 4.271, 23.873], [8.102, 9.529, 21.917], [0.608, 4.288, 18.276], [10.5, 0.769, 23.92], [1.698, 7.812, 20.213], [6.688, 0.773, 22.402], [4.462, 2.342, 18.142], [5.573, 2.522, 22.109], [6.683, 7.773, 22.4], [1.579, 6.117, 18.221], [8.981, 9.732, 15.618], [6.779, 6.118, 18.323], [4.403, 9.566, 18.214], [4.02, 4.822, 11.827], [0.378, 6.934, 14.02], [8.491, 2.979, 15.529], [3.018, 2.136, 15.979], [2.158, 8.333, 13.596], [0.647, 6.624, 10.666], [8.131, 5.622, 15.966], [2.375, 2.726, 13.095], [3.854, 5.96, 15.69], [9.448, 5.322, 18.619], [7.344, 2.2, 13.308]]}, "structure_after_r2SCAN": {"cell_angstrom": [10.5, 10.5, 29.0], "elements": "O O O Si O Si O Si O O O Si Si O Si O Si O O Si O O O Si Si O O O Si Si O Si O Si O Si O Si O Si O O Si O Si O O O O Si O O O O O O O O O O Si O Si O Si O O O O O Si O Hf Hf O Hf O O O O O O Hf O Hf Hf O Hf O Hf O O O O O Hf Hf Hf O O Hf O Hf O O O O Hf Hf O O O Hf O O O Hf O O Hf O O O Hf O O O O O O Hf O Hf O O O Hf O O Hf O O Hf O Ba O O Ba Tl O Tl O Tl Ba O Tl O Ba", "tags": "11101001101000111110100100000011100101010110010010110101001111001000111022211212212212111122111211121212112121212212112221222121211121221212122111111111111111", "positions_angstrom": [[2.671, 5.763, 9.768], [7.308, 8.403, 14.892], [4.745, 0.287, 9.69], [3.048, 6.274, 8.31], [5.872, 5.846, 9.734], [3.704, 4.766, 5.845], [3.866, 1.414, 7.355], [3.494, 1.878, 12.566], [-0.079, 2.085, 16.175], [5.513, 8.206, 5.23], [7.988, 7.05, 10.718], [8.765, 9.824, 6.163], [5.03, 0.634, 8.172], [2.208, 0.648, 5.406], [3.491, 10.332, 10.604], [2.89, 1.204, 11.2], [5.609, 7.195, 8.844], [9.351, 0.681, 12.193], [9.015, 1.668, 9.609], [8.962, 6.721, 6.354], [6.621, 8.616, 12.354], [8.94, 5.704, 7.634], [10.147, 10.12, 5.318], [3.49, 9.53, 13.433], [7.987, 1.631, 8.149], [7.657, 6.452, 5.383], [0.04, 3.918, 8.791], [5.44, 9.821, 7.281], [5.764, 9.775, 5.674], [8.961, 4.293, 8.43], [3.533, 0.666, 13.653], [9.224, 0.192, 10.735], [1.096, 1.508, 8.927], [3.611, 1.467, 5.755], [2.461, 5.691, 5.242], [7.183, 8.481, 10.887], [8.666, 0.412, 7.353], [0.926, 3.642, 12.59], [1.766, 6.825, 7.489], [1.128, 10.366, 8.932], [6.324, 6.992, 7.428], [8.16, 4.504, 9.814], [6.385, 9.23, 13.892], [6.371, 1.542, 8.222], [6.106, 6.777, 5.822], [10.397, 3.26, 13.763], [8.414, 3.063, 7.5], [5.112, 5.533, 5.419], [2.433, 9.704, 9.568], [1.471, 6.856, 5.88], [10.411, 9.957, 9.904], [3.822, 9.319, 11.798], [4.819, 0.511, 5.078], [4.784, 8.882, 14.189], [8.879, 8.308, 6.759], [6.774, 5.006, 12.052], [3.632, 4.993, 7.465], [3.628, 3.132, 5.432], [6.052, 8.427, 9.742], [0.373, 2.893, 11.203], [9.901, 3.406, 15.352], [7.952, 9.805, 10.364], [1.202, 9.896, 5.825], [1.726, 8.403, 5.345], [7.228, 5.581, 10.671], [1.096, 9.805, 7.429], [4.09, 7.516, 8.508], [7.354, 10.024, 5.346], [1.242, 5.168, 12.33], [4.818, 2.708, 12.358], [0.152, 2.563, 9.681], [10.402, 6.494, 5.612], [3.906, 10.354, 23.206], [9.163, 10.349, 23.218], [5.053, 1.6, 23.64], [2.798, 10.372, 19.494], [1.627, 3.308, 17.937], [0.126, 3.348, 21.821], [10.124, 8.284, 16.248], [5.378, 6.852, 21.82], [5.049, 5.103, 23.635], [4.032, 8.651, 19.859], [3.902, 6.85, 23.205], [7.909, 3.349, 21.635], [5.414, 1.525, 18.422], [1.244, 1.6, 22.103], [6.981, 5.046, 19.919], [0.22, 8.739, 18.013], [9.214, 8.545, 19.418], [7.926, 6.925, 19.517], [0.129, 10.35, 21.822], [7.904, 6.852, 21.634], [1.478, 1.63, 19.934], [9.652, 3.539, 18.51], [3.998, 5.193, 19.427], [1.238, 8.599, 22.099], [5.523, 4.907, 18.039], [2.896, 3.377, 19.495], [6.7, 10.357, 17.989], [2.612, 1.605, 23.578], [0.153, 1.655, 18.272], [10.306, 8.595, 23.633], [2.81, 6.945, 19.419], [5.048, 8.601, 23.636], [1.455, 10.428, 17.951], [6.718, 1.553, 19.995], [7.867, 1.601, 23.596], [5.346, 8.681, 18.365], [3.903, 3.35, 23.207], [4.015, 1.593, 19.852], [2.652, 6.847, 21.616], [9.452, 10.5, 17.825], [1.24, 5.098, 22.1], [2.657, 10.361, 21.618], [5.418, 5.227, 16.176], [5.384, 10.353, 21.826], [8.024, 3.2, 19.558], [3.998, 7.302, 17.735], [2.609, 5.102, 23.574], [9.16, 3.346, 23.217], [0.124, 6.848, 21.817], [6.716, 8.653, 19.981], [7.863, 8.601, 23.591], [6.494, 5.101, 22.117], [10.306, 5.097, 23.635], [6.76, 3.198, 18.012], [2.656, 3.348, 21.617], [9.224, 1.503, 19.776], [2.61, 8.602, 23.568], [0.08, 4.759, 16.002], [8.135, 10.307, 19.428], [1.466, 5.091, 19.905], [9.158, 6.847, 23.216], [6.735, 10.783, 13.935], [7.862, 5.1, 23.591], [7.912, 10.358, 21.635], [0.412, 5.077, 18.001], [10.31, 1.598, 23.638], [1.497, 8.64, 19.911], [6.498, 1.602, 22.12], [4.275, 3.174, 17.908], [5.383, 3.351, 21.827], [6.493, 8.602, 22.118], [1.383, 6.895, 17.952], [9.092, 10.394, 15.163], [6.571, 6.929, 18.049], [4.2, 10.402, 17.939], [4.017, 5.157, 11.894], [0.38, 7.384, 14.028], [8.32, 3.522, 15.215], [2.82, 2.519, 15.834], [2.137, 8.868, 13.869], [0.576, 6.716, 10.546], [7.957, 6.169, 15.752], [2.349, 2.957, 12.992], [3.482, 6.518, 15.554], [9.234, 6.102, 18.322], [7.346, 2.571, 13.011]]}, "run_times": ["melt and quench of 2 cells with the learned potential PET-MAD, 64 runs (158 atoms): 1,939 to 5,186 s each on 4 vCPUs (AMD EPYC, Intel Xeon).", "r²SCAN relaxation, 123 runs (158 atoms): 122 to 1,612 s each on 16 vCPUs (AMD EPYC, Intel Xeon).", "HSE06 single point, 4 runs (158 atoms): 371 to 1,193 s each on 16 vCPUs (AMD EPYC, Intel Xeon)."]}